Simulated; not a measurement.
{"formula": "RbNaZn2P2", "space_group": "P-3m1", "property": "point defect", "of": {"defect": "Pm on Na's site"}, "method": {"name": "r²SCAN supercell at one k-point, searched from several starting structures in PBEsol, corrected for its size, and set against HSE06's band edges, with the 4f electrons of Pm held in the core, as many as Pm³⁺ has", "program": "VASP 6.6.1, with our DFT code for the band edges and the permittivity, and pydefect 0.10.1 for the correction", "known_error": "This sort of defect wasn't checked systematically, but donors' levels deeper than 0.1 eV were 0.4 eV from measured ones on average, and anion vacancies' 0.6 eV; any level at which the 4f shell of Pm gains or loses an electron is missing, and so is any charge that needs one; formation energies were 0.5 eV off for Schottky and Frenkel pairs, nearly all in halides, and a like calculation of neutral oxygen vacancies was 0.8 eV off."}, "notes": ["Charges from +2 to −2 were calculated, in a supercell of 54 atoms whose images lie 11.9 Å apart. There, at one mean-value k-point, away from Γ, VASP relaxed 18 defect structures with PBEsol, and then, with r²SCAN, the best at each charge that the defect held. A relaxation stops, often at its first step in the second functional, once it is predicted to gain under 4 meV more in the first or 8 meV in the second, and that gain is counted. One that runs out of steps may have up to 50 meV left. The size correction (after Kumagai and Oba) uses a static permittivity of 8.8 to 13.1 by axis.", "The 4f electrons of Pm are held in the core, so any band edge, level or trapping that they would bring is left out.", "Only the nearest neighbours are listed, so longer bonds may be left out.", "The remaining notes are on the crystal's structure and ground state.", "The gap in r²SCAN is typically 20 to 30% too narrow, by our tests."], "caution": "Some of these results are doubtful; see the notes after them.", "structure": {"cell": {"a": 4.046, "c": 9.678}, "sites": [["Rb", "1a", 0, 0, 0], ["Na", "1b", 0, 0, 0.5], ["Zn", "2d", "1/3", "2/3", 0.2854], ["P", "2d", "1/3", "2/3", 0.7206]], "relaxed_in": "r²SCAN", "starting_structure": "a calculated one from the Open Quantum Materials Database"}, "values": {"host_band_gap_eV": 1.61, "stable_charges": [2, 1], "further_charges_may_be_stable": true, "transition_levels": [{"charges": "+2/+1", "above_valence_band_eV": null, "below_conduction_band_eV": null}], "formation_energy_with_fermi_level_at_valence_band_top_eV": {"+2": -0.46, "+1": null}, "formation_energy_with_fermi_level_in_mid_gap_eV": null, "growth_for_these_energies": {"favours_the_defect": "most", "chemical_potentials_from_elements_at_0_K_eV": {"Pm": -2.88, "Na": -0.88}, "in_equilibrium_with": ["solid RbZnP (structure by analogy)", "solid NaZn₁₃ from the Materials Project", "solid PmP (structure by analogy)", "solid RbZn₄P₃ from the Materials Project"]}, "unpaired_electrons_outside_4f_shells": {"+2": 0, "+1": 1}}, "ground_state": {"method": "r²SCAN", "program": "our DFT code", "energy_above_hull_meV_per_atom": 0, "magnetic_order": "none"}, "notes_on_the_results": {"notes": ["Aligned by the mean electrostatic potential, HSE06's valence-band top lies 0.30 eV below r²SCAN's, and its conduction-band bottom level with r²SCAN's, whose gap is 1.31 eV with the supercell's settings. Unless it is said below, a deep level stays put while those edges move, so its depth changes by that edge's shift.", "It isn't known whether the defect can turn negative.", "At a charge of +2, it has 6 P at 3.04 Å, 6 Zn at 3.17 Å and 6 Na at 4.14 Å, where Na had 6 Zn at 3.13 Å, 6 P at 3.16 Å and 6 Na at 4.05 Å. At a charge of +1 the defect has the localised electron. 45% of its orbital is on one Pm, with 13% in all on two Zn nearby. The Pm's 6 bonds to P, of 3.04 Å, lengthen by between 0.00 and 0.06 Å.", "The following capture's numbers are only for information, and aren't settled, since the energy of one of its two charges isn't. At a charge of +1 the defect can capture a hole from the valence-band top, which frees 0.68 eV. The atoms then move, by 1.9 amu^½ Å in mass-weighted distance, and give 0.19 eV to phonons, so the emission peaks at 0.50 eV. Of that relaxation, 0.10 eV is the correction for the cell's size, mostly for the ions' polarisation beyond it. The motion and its forces are only those within the cell. By the forces that set off that motion, the phonons' mean energy is 22 meV, and so the Huang–Rhys factor is 8.6. That makes the band 0.15 eV wide at half its height in the cold, and 0.24 eV at 300 K. The two states' parabolas cross 0.33 eV up, which is the classical barrier to capture without light. Any error in HSE06's gap passes into these energies.", "These further numbers aren't settled. A state at a charge of 0 isn't counted, since this method can't put a further, loosely held electron on the same footing as the trapped first one. If it is counted, then by r²SCAN's own states, at +2, +1, 0, −1 and −2, without the trapped one, (+1/0) lies 0.33 eV below the conduction-band bottom. A carrier in a wide orbital is counted from its band edge there, and moves with it from r²SCAN to HSE06. The energy of so spread an electron depends on the cell. At its one k-point, the perfect crystal's lowest empty level lies 0.23 eV above the conduction-band bottom.", "At a charge of +1 the electron is loosely trapped. In our tests such ones came out up to 1.1 eV deeper than in HSE06, so that charge's energy and levels aren't settled. Whether a charge more negative than +1 is stable isn't known, since that turns on an energy that this method can't give.", "These numbers aren't settled, and are only for information. With the Fermi level at the valence-band top, the formation energy came out at 0.23 eV at a charge of +1 and 1.82 eV or less at 0. A bound isn't a run's energy, but that of the next charge with a weakly bound carrier added. A localised carrier's energy is from an orbital of the distorted cell without it, and moves with its band edge from r²SCAN to HSE06. Counted from the valence-band top, the runs put the level (+2/+1) at 0.68 eV. In mid-gap the formation energy came out at 1.03 eV.", "With the Fermi level less than 0.23 eV above the valence-band top its energy is below zero, so it would form until it had pushed the Fermi level back."]}, "run_times": {"this_property": ["Our DFT code, r²SCAN single point (6 atoms, 72 k-points): 6 s on 4 vCPUs (Intel Xeon).", "Our DFT code, HSE06 single point with band energies (6 atoms, 144 k-points, bands at 4 k-points): 75 s on 16 vCPUs (Intel Xeon).", "Our DFT code, r²SCAN single point with band energies (6 atoms, 144 k-points, bands at 4 k-points): 6 s on 4 vCPUs (Intel Xeon).", "Our DFT code, r²SCAN DFPT Γ-point phonons, permittivity and Born charges with their ground state (6 atoms, 243 k-points, 576-point k-mesh for the density and further k-points of its own for the field's response): 56 s on 16 vCPUs (Intel Xeon).", "pydefect, finite-size charge corrections, 20 runs: 1 to 5 s each on 4 vCPUs, summing to 46 s.", "Its runs, timed or not, include those on the perfect crystal, and any on an element, but not those behind its hull of competing phases."]}}